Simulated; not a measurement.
{"formula": "Ag4HfF10", "space_group": "I4/m", "property": "magnetic ground state among collinear orders", "method": {"name": "r²SCAN", "program": "dft", "known_error": "On oxides and halides that come out as metals without a U in our tests, it told rightly whether a magnet has a net moment or is an antiferromagnet in 25 of 44, and gave moments to 32 of 38 that have no magnetic order. Its competing phases and elements may have used one too. Put on one zero, their energies agreed within 0.13 meV per atom in nine of ten, but about one magnetic run in fifty ended in another state."}, "notes": ["The moments are spins alone, and a site's is that within a sphere whose radius is about 0.4 of its atom's shortest bond.", "A label such as F1 counts that element's sites, in the structure's order.", "The values with spin–orbit coupling rest on a further run, with no atom moved and the spins started along c. All the others leave it out.", "Without a U, r²SCAN can turn an insulating oxide or halide with moments into a metal.", "r²SCAN can give a metal moments that are too large, or that the real one lacks, and can choose the wrong order."], "caution": "Some of these results are doubtful; see the notes after them.", "values": {"magnetic_order": "ferromagnetic", "kind_of_order_is_decided_in_this_method": false, "net_moment_μB_per_formula_unit": 2.0, "magnetisation_T": 0.12, "site_moments_μB": {"Ag": 0.34, "F1": 0.18, "F2": 0.04}, "spin_polarisation_at_fermi_level_percent": -100, "whole_band_gap_of_the_insulating_spin_eV": 3.45, "with_spin_orbit": {"sizes_of_spin_moments_μB": {"Ag": 0.33, "F": {"from": 0.03, "to": 0.17}}, "net_spin_moment_μB_per_formula_unit": 1.94}, "without_it_on_the_same_k_points": {"sizes_of_spin_moments_μB": {"Ag": 0.34, "F": {"from": 0.04, "to": 0.18}}, "net_spin_moment_μB_per_formula_unit": 2.0}, "list_of_orders": [{"order": "parallel spins", "energy_meV_per_magnetic_atom": 0}, {"order": "spins opposed in none of the Ag–Ag pairs at 3.72 Å, none at 3.77 Å and all at 3.85 Å", "energy_meV_per_magnetic_atom": 2.7}, {"order": "spins opposed in none of the Ag–Ag pairs at 3.72 Å, half at 3.77 Å and none at 3.85 Å", "energy_meV_per_magnetic_atom": 3.0}, {"order": "spins opposed in none of the Ag–Ag pairs at 3.72 Å, all at 3.77 Å and none at 3.85 Å", "energy_meV_per_magnetic_atom": 7.4}, {"order": "spins opposed in all of the Ag–Ag pairs at 3.72 Å, half at 3.77 Å and half at 3.85 Å", "energy_meV_per_magnetic_atom": 51}]}, "structure": {"cell": {"a": 8.612, "c": 5.404}, "sites": [["Ag", "8h", 0.1968, 0.4114, 0], ["Hf", "2a", 0, 0, 0], ["F", "4d", 0, 0.5, 0.25], ["F", "16i", 0.1146, 0.1649, 0.2274]], "relaxed_in": "r²SCAN", "starting_structure": "a calculated one from the Alexandria database"}, "ground_state": {"method": "r²SCAN", "program": "dft", "energy_above_hull_meV_per_atom": 45}, "notes_on_the_results": {"notes": ["By their coarse meshes of k-points, the list's energies can be several meV off.", "The polarisation is averaged over about 0.1 eV, and is negative since it favours the minority spin.", "The magnetic order is undecided, since the lowest states are too close to rank with confidence. One of them has opposed spins and no net moment, and the values are for another.", "This is the lowest state found from 11 collinear starts. The list's distances and energies, per Ag, are from rougher runs with fewer k-points, on the structure relaxed from parallel spins. With the full k-points, and relaxed only where that promised a gain, the best other state lies 2.7 meV per Ag higher. The list leaves out further states, from +7.9 up.", "The ground state's Fermi level lies about 0.2 eV below a gap of about 2.6 eV, with 2 holes between them for every 15 atoms. It is a half-metal, with its gap in the majority spin."]}}